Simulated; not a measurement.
{"formula": "Y2NiPt3Ge4", "space_group": "P-4m2", "property": "orbital make-up of the electronic states", "method": {"name": "r²SCAN, with Löwdin's projections of the states", "program": "our DFT code", "known_error": "In our tests on 61 crystals, our DFT code and VASP agreed within 0.05 eV on a centre and 1 point on a share nine times in ten, but another choice of orbitals often changes a share by 10 to 60% of itself, and typically moves a centre by 0.1 eV, or by 0.3 for an early metal's d and 0.7 for a metal's p."}, "notes": ["Our DFT code projects the states on free atoms' orbitals, made orthogonal by Löwdin's method, and our own script averages over energy, so counts and shares are approximate.", "A shell's centre is the mean energy of the middle 80% of its filled states, over all its element's atoms, and its marks are the means around their 10% and 90% points. Its count includes its share of the bonds, so a formally empty shell has one too.", "Energies are from the Fermi level, and states are counted down to −12 eV, or −17 for Y 4d, Ge 4s and Ge 4p. A shell may have gaps between its marks, so its centre is a mean and needn't be a level. Weight in a distant band can pull a mark far out, and the centre too.", "Densities of states are of both spins, and are converged to about 5%, except beside narrow peaks and in dips. Those at the Fermi level are averaged over about 0.1 eV, so beside a steep edge they take in its tail.", "The rest of the states lies in shells that aren't named, such as most elements' outer s, or in no orbital, as between the atoms. Most metals' empty p shells aren't projected on, so their neighbours' counts and shares take in part of that weight.", "The d shell of Y is wide enough to take in part of the neighbours' states, so its weight in the filled states and at the Fermi level can be too high.", "These states are calculated without spin–orbit coupling, which would split Pt 5d."], "values": {"filled_shells": {"Y 4d": {"electrons_per_atom": 2.0, "centre_eV": -2.74, "lower_mark_eV": -8.1, "upper_mark_eV": -0.3}, "Ni 3d": {"electrons_per_atom": 8.9, "centre_eV": -1.83, "lower_mark_eV": -3.1, "upper_mark_eV": -0.7}, "Pt 5d": {"electrons_per_atom": 9.0, "centre_eV": -4.24, "lower_mark_eV": -6.1, "upper_mark_eV": -2.1}, "Ge 4s": {"electrons_per_atom": 1.4, "centre_eV": -9.43, "lower_mark_eV": -11.6, "upper_mark_eV": -3.1}, "Ge 4p": {"electrons_per_atom": 2.9, "centre_eV": -4.04, "lower_mark_eV": -7.1, "upper_mark_eV": -0.8}}, "states_at_the_fermi_level_per_eV_per_atom": 0.59, "mean_states_per_eV_per_atom_in_ranges_from_the_fermi_level": {"−1.5 to 0 eV": 0.57, "−0.3 to 0 eV": 0.59, "0 to 0.3 eV": 0.48, "0 to 1.5 eV": 0.38}, "shares_at_the_fermi_level_percent": {"Y 4d": 26, "Ge 4p": 26, "Pt 5d": 18, "Ni 3d": 17, "Ge 4s": 5, "the rest": 7}, "states_at_the_fermi_level_per_eV_per_atom_of_its_element": {"Y 4d": 0.78, "Ni 3d": 1.03, "Pt 5d": 0.35, "Ge 4s": 0.081, "Ge 4p": 0.39}}, "structure": {"cell": {"a": 4.159, "c": 10.34}, "sites": [["Y", "2g", 0, 0.5, 0.2397], ["Ni", "1a", 0, 0, 0], ["Pt", "1b", 0.5, 0.5, 0], ["Pt", "2g", 0, 0.5, 0.6361], ["Ge", "1c", 0.5, 0.5, 0.5], ["Ge", "1d", 0, 0, 0.5], ["Ge", "2g", 0, 0.5, 0.8721]], "relaxed_in": "r²SCAN", "starting_structure": "a calculated one from the Alexandria database"}, "ground_state": {"method": "r²SCAN", "program": "our DFT code", "energy_above_hull_meV_per_atom": 24, "magnetic_order": "none"}, "notes_on_the_results": {"notes": ["Within 1.5 eV of the Fermi level the density of states, per eV and atom and averaged over about 0.1 eV, is highest (0.86) at the lower end of that range. Within 1.5 eV of the Fermi level it is lowest (0.21) at the upper end of that range."]}, "run_times": {"this_property": ["Our DFT code, r²SCAN single point with density of states (10 atoms, 324 k-points, 1,792-point k-mesh for the density of states): 49 s on 16 vCPUs (AMD EPYC)."]}}